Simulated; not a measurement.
{"formula": "Mg2GeS4", "space_group": "I-42m", "property": "Bader charges", "method": {"name": "r²SCAN, with Bader's analysis of the density", "program": "our DFT code", "known_error": "In our tests on over 100 crystals, our DFT code's and VASP's mean charges of an element differed by 0.01 e in the median, and by about 0.3 e at most, in perchlorates, where our DFT code's match a calculation with all the electrons."}, "notes": ["A Bader charge is not an oxidation state: in a salt it's usually smaller, and in an alloy it also counts how the atoms share the space.", "Our own script averages the atoms' charges, and gives any maximum of the density on a bond between two like atoms of a non-metal or metalloid to those atoms.", "The remaining notes are on the crystal's structure and ground state.", "The gap in r²SCAN is typically 20 to 30% too narrow, by our tests."], "caution": "The crystal's structure or ground state is in some doubt; see the notes after the results.", "values": {"mean_charges_e": {"Mg": 1.68, "Ge": 1.46, "S": -1.21}, "mean_basin_volumes_Å3": {"Mg": 6.5, "Ge": 12.7, "S": 35.7}}, "structure": {"cell": {"a": 5.933, "c": 9.574}, "sites": [["Mg", "4d", 0, 0.5, 0.25], ["Ge", "2a", 0, 0, 0], ["S", "8i", 0.2275, 0.2275, 0.1175]], "relaxed_in": "r²SCAN", "starting_structure": "a calculated one from the Alexandria database"}, "ground_state": {"method": "r²SCAN", "program": "our DFT code", "energy_above_hull_meV_per_atom": 58, "magnetic_order": "none"}, "notes_on_the_results": {"notes": ["The remaining notes are on the crystal's structure and ground state.", "The crystal lies 58 meV per atom above another structure of this formula, one from the Materials Project in space group Pnma."]}, "run_times": {"this_property": ["Our DFT code, r²SCAN single point with Bader charges (7 atoms, 245 k-points): 9 s on 4 vCPUs (AMD EPYC)."]}}